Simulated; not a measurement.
{"formula": "CuMg2V2O8", "space_group": "P2_1/c", "property": "band gap and magnetic moments under pressure", "method": {"name": "r²SCAN, from cells of slightly less and more volume with the shape and atoms relaxed, at 0 K", "program": "dft", "known_error": "In our tests of r²SCAN on nine mostly stiff crystals without moments, the gap's dE/d ln V was on average 1.0 eV from the measured one and its dE/dP 7 meV per GPa, though a soft crystal's error per GPa can be many times that, and those tests say nothing of a magnet's slopes."}, "notes": ["The remaining notes are on the crystal's structure and ground state.", "A crystal with this formula and space group has been made, but this one began from another, predicted structure, and needn't have the same arrangement of atoms.", "r²SCAN can choose the wrong magnetic order, or give one to a crystal that really has none."], "caution": "Some of these results are doubtful; see the notes after them.", "structure": {"cell": {"a": 5.781, "b": 8.062, "c": 6.142, "beta": 92.73}, "sites": [["Cu", "2a", 0, 0, 0], ["Mg", "4e", 0.2807, 0.2494, 0.752], ["V", "4e", 0.2353, 0.6303, 0.9846], ["O", "4e", 0.0183, 0.2382, 1.0004], ["O", "4e", 0.2238, 0.5058, 0.7568], ["O", "4e", 0.246, 0.5077, 0.2024], ["O", "4e", 0.4873, 0.7416, 0.9903]], "relaxed_in": "r²SCAN", "starting_structure": "a calculated one from the Open Quantum Materials Database"}, "values": {"gap_slope_with_pressure_meV_per_GPa": null, "gap_slope_with_log_volume_eV": null, "least_direct_gap_slope_with_log_volume_eV": 2.83, "log_moment_slope_with_log_volume": 0.06, "hydrostatic_bulk_modulus_GPa": 114}, "ground_state": {"method": "r²SCAN", "program": "dft", "energy_above_hull_meV_per_atom": 23, "band_gap_eV": 1.26, "magnetic_order": "ferromagnetic", "kind_of_order_is_decided_in_this_method": false}, "notes_on_the_results": {"notes": ["With 2% less and more volume (steps of 0.02 in ln V), and the shape and atoms relaxed, in the same magnetic order, the pressure changes by +2.41 and −2.16 GPa, which is a bulk modulus of 114 GPa. Each 1% of volume changes a by 0.30%, b by 0.26% and c by 0.45%, and the angles too.", "The r²SCAN gap changes by −82 meV when squeezed and by +69 meV when stretched. Those make no single slope, as the top of the valence bands moves to another k-point when stretched. The squeezed side alone gives a dE/d ln V of 4.08 eV and the stretched side 3.45, and neither counts as a result.", "The least direct gap changes by −58 meV when squeezed and by +55 meV when stretched, so its dE/d ln V is 2.83 eV and its dE/dP is −24.8 meV per GPa.", "The integral of the spin density's size, which is 0.08 μB per atom, changes by −0.11% when squeezed and by +0.13% when stretched, so d ln m/d ln V is 0.06. The net moment doesn't change.", "The remaining notes are on the crystal's structure and ground state.", "Another structure of this formula, one from the Materials Project in space group P2_1/c too but with its atoms arranged differently, lies 15 meV per atom below the crystal.", "The magnetic order is undecided, since the lowest states are too close to rank with confidence.", "The gap depends on the order: in r²SCAN and on the same k-points, another state, with opposed spins and no net moment, has a gap that is 0.11 eV wider.", "Without a U, the gap in r²SCAN of a compound with moments on an open d shell can be several times too narrow."]}, "run_times": {"this_property": ["r²SCAN relaxation in a fixed cell, 7 runs (26 atoms, 144 k-points, spin-polarised): from 32 s (4 steps) to 85 s (6 steps) on 16 vCPUs, summing to 7.5 min.", "r²SCAN single point with band energies, 3 runs (26 atoms, 144 k-points, bands at 61 k-points, spin-polarised): 17 to 91 s each on 16 vCPUs, summing to 3.0 min.", "Together these used 2.8 vCPU-hours."]}}